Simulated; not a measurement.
{"formula": "Ca2MgNi9", "space_group": "R-3m", "property": "plasma frequency and Fermi velocity", "method": {"name": "r²SCAN", "program": "The DFT code and BoltzTraP2 26.3.1", "known_error": "In our tests on 28 metals, its plasma frequencies missed the measured ones by 13% in the median and were mostly too high, most of all in the magnets Fe and FeSn, at 1.7 and 2.6 times the measured."}, "notes": ["BoltzTraP2 interpolated the bands from 144 irreducible k-points. The sums over the Fermi surface are at 300 K, without spin–orbit coupling. The plasma frequency is Drude's, unscreened. All electrons are taken to have one mean free path λ, which isn't calculated. Correlations that make electrons heavier are left out.", "These are the figures of the magnetic order that is given, and can change much with that order.", "The remaining notes are on the crystal's structure and ground state.", "r²SCAN can give a metal moments that are too large, or that the real one lacks, and can choose the wrong order."], "caution": "The crystal's structure or ground state is in some doubt; see the notes after the results.", "values": {"plasma_frequency_eV": 3.23, "rms_fermi_velocity_1e5_m_per_s": 2.82, "resistivity_times_mean_free_path_1e-16_ohm_m2": 15.1, "lowest_plasma_frequency_eV": 2.62, "highest_plasma_frequency_eV": 3.49, "resistivity_times_mean_free_path_along_best_axis_1e-16_ohm_m2": 13.1, "resistivity_times_mean_free_path_along_worst_axis_1e-16_ohm_m2": 21.8, "spin_polarisation_of_current_percent": 17}, "structure": {"cell": {"a": 4.857, "c": 24.135}, "sites": [["Ca", "6c", 0, 0, 0.1385], ["Mg", "3a", 0, 0, 0], ["Ni", "3b", 0, 0, 0.5], ["Ni", "6c", 0, 0, 0.3325], ["Ni", "18h", 0.1658, 0.8342, 0.4129]], "relaxed_in": "r²SCAN", "starting_structure": "a calculated one from the Open Quantum Materials Database"}, "ground_state": {"method": "r²SCAN", "program": "dft", "energy_above_hull_meV_per_atom": 56, "magnetic_order": "ferromagnetic", "kind_of_order_is_decided_in_this_method": false}, "notes_on_the_results": {"notes": ["The plasma frequency is 3.49 eV in the ab plane and 2.62 along c, with a root mean square of 3.23.", "The resistivity times λ is 13.1 × 10⁻¹⁶ Ω m² in the ab plane and 21.8 along c, with a harmonic mean of 15.1.", "The mean plasma frequency is 2.47 eV for the majority spin and 2.08 eV for the minority spin, which add in squares. In these sums the two spins have 0.18 and 0.51 states per eV and atom, with root-mean-square velocities of 4.24 and 2.11 × 10⁵ m/s. With one relaxation time, the current's spin polarisation is 17%, in favour of the majority spin.", "The remaining notes are on the crystal's structure and ground state.", "The magnetic order is undecided, since the lowest states are too close to rank with confidence."]}, "run_times": {"this_property": ["r²SCAN single point with band energies, 3 runs (12 atoms, 578 k-points, spin-polarised): from 14 s (bands at 58 k-points) to 98 s (bands at 320 k-points) on 16 vCPUs, summing to 2.1 min.", "BoltzTraP2, band interpolation and Boltzmann transport, 2 runs (12 atoms, 21 bands): 10 s (144 irreducible k-points) and 12 s (58 irreducible k-points) on 4 vCPUs (AMD EPYC).", "Together these used 36 vCPU-minutes."]}}